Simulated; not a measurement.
{"formula": "Ti0.5Hf0.5Si", "space_group": "Pnma", "property": "random alloy", "of": {"alloy": "Ti1-xHfxSi", "x": 0.5}, "method": {"name": "r²SCAN on a special quasirandom cell of 64 atoms, at 0 K and without the entropy of mixing", "program": "The DFT code, and icet 4.0 for the arrangement", "known_error": "We have no test on such alloys, and in our tests on eight alloys of two metals, the mixing energy missed the measured or fitted one by 17 meV per atom on average, and by 48 in Cu–Au."}, "notes": ["Neither end member was found to have moments, and the cell was calculated without spin.", "The distances are means over each shared site's 7 nearest atoms.", "The formation energy is relative to ω-Ti (lower in r²SCAN than its usual form), hcp Hf and diamond Si."], "values": {"mixing_energy_meV_per_atom": 20.5, "interaction_parameter_eV_per_shared_site": 0.164, "formation_energy_eV_per_atom": -0.806, "density_g_per_cm3": 7.38, "volume_Å3_per_atom": 15.9, "volume_above_vegards_law_percent": 0.6, "mean_nearest_neighbour_distances_Å": {"Ti–Si": 2.66, "Hf–Si": 2.71}}, "structure": {"cell": {"a": 6.712, "b": 3.703, "c": 5.119}, "sites": [[{"Ti": 0.5, "Hf": 0.5}, "4c", 0.1757, 0.25, 0.1269], ["Si", "4c", 0.0438, 0.25, 0.6418]], "relaxed_in": "r²SCAN", "starting_structure": "one between the relaxed TiSi and HfSi, both begun in the structure of TiSi, which is a calculated one from the Materials Project"}, "ground_state": {"method": "r²SCAN", "program": "dft", "energy_above_hull_meV_per_atom": 23}, "notes_on_the_results": {"notes": ["The mixing energy takes the end members on the cell's own k-points, and would be 20.6 meV per atom with them on their usual meshes. In our tests on small cells of metals, the k-points left errors of up to 4 meV per atom in the mixing energy.", "The structure is the supercell's average, in TiSi's symmetry, and the atoms lie up to 0.12 Å from its sites. A learned potential took the relaxation's first steps, and DFT finished it.", "Another structure of this formula, one from OQMD in space group Pmn2_1, lies 12 meV per atom below the crystal. That structure has a formation energy of −0.818 eV per atom and 15.9 Å³ per atom, and is listed with 8 atoms in its primitive cell. On its own mesh of k-points, that structure's gap is zero in r²SCAN.", "The TiSi₂ on the hull lies 23 meV per atom below its usual form, which is in space group Fddd (COD 1532210)."]}, "run_times": {"this_property": ["r²SCAN single point, 12 runs (8 atoms): from 8 s (240 k-points, spin-polarised, light settings) to 41 s (960 k-points) on 4 vCPUs, summing to 2.9 min.", "r²SCAN single point (64 atoms, 120 k-points): 4.7 min on 16 vCPUs (AMD EPYC).", "r²SCAN relaxation, 2 runs (8 atoms): 14 s (320 k-points, 6 steps) and 27 s (700 k-points, 4 steps) on 4 vCPUs (Intel Xeon 6975P-C).", "r²SCAN relaxation, 3 runs: from 7 s (8 atoms, 280 k-points, 6 steps) to 3.9 min (64 atoms, 48 k-points, 4 steps) on 16 vCPUs, summing to 4.2 min.", "r²SCAN single point with band energies, 6 runs (8 atoms): from 7 s (336 k-points, bands at 51 k-points) to 26 s (360 k-points, bands at 970 k-points) on 4 vCPUs, summing to 87 s.", "r²SCAN single point with band energies, 2 runs (8 atoms, 336 k-points): 8 s (bands at 290 k-points) and 14 s (bands at 880 k-points) on 16 vCPUs (AMD EPYC).", "The learned potential PET-MAD, first guess at the structure, which DFT may not use (8 atoms): 13 s on 4 vCPUs (AMD EPYC).", "The learned potential PET-MAD, relaxations of the shaken end members, with the choice of their supercell, 2 runs: 24 s (64 atoms) and 32 s (96 atoms) on 4 vCPUs (AMD EPYC).", "HSE06 single point with band energies, 2 runs (8 atoms, bands at 8 k-points): 67 s (128 k-points) and 1.8 min (120 k-points) on 16 vCPUs (AMD EPYC).", "icet and the learned potential PET-MAD, search for a special quasirandom structure, and its relaxation to start DFT from (64 atoms): 31 s on 4 vCPUs (AMD EPYC).", "Together these used 3.7 vCPU-hours.", "Its runs, timed or not, include those on its pure end members."]}}